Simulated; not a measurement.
{"formula": "Li2FeSiO4", "space_group": "P2_1/c", "property": "electric field gradients and quadrupole couplings", "method": {"name": "r²SCAN+U (U = 2.5 eV on Fe)", "program": "dft", "known_error": "In our tests on 74 crystals, none a known magnet or with a U, 83 quadrupole couplings lay typically 10% from the measured ones, but small ones can be far off, and in four salts with nearly degenerate d orbitals Fe's Mössbauer splittings were mostly 1.6 to 3 times too large."}, "notes": ["The gradients are for atoms at rest. Vzz is the tensor's principal value of largest size. A coupling is the size of eQVzz/h, for the isotope's tabulated quadrupole moment Q (Stone, IAEA, INDC(NDS)-0833, 2021). A site's number counts its element's sites in the structure's order.", "The gradients are those of the magnetic state, whose order, uneven filling of the orbitals or slight distortion can give a site a gradient or an asymmetry that the structure's symmetry forbids. Where it makes a site's atoms differ, the largest is given. An NQR line leaves out the hyperfine field of that order, which would split it.", "The remaining notes are on the crystal's structure and ground state.", "In our tests on oxides, the gap in r²SCAN with a U missed measured ones by 0.5 eV on average, and was about as often too wide as too narrow.", "r²SCAN+U can choose the wrong magnetic order, or give one to a crystal that really has none."], "caution": "Some of these results are doubtful; see the notes after them.", "values": {"sites": {"Li1": {"Vzz_1e21_V_per_m2": 0.084, "asymmetry": 0.56, "Vzz_axis": "at 61° to its shortest bond (to O)", "isotope": "7Li", "quadrupole_coupling_size_MHz": 0.081, "highest_NQR_line_MHz": 0.042}, "Li2": {"Vzz_1e21_V_per_m2": 0.078, "asymmetry": 0.75, "Vzz_axis": "towards a neighbouring O", "isotope": "7Li", "quadrupole_coupling_size_MHz": 0.076, "highest_NQR_line_MHz": 0.041}, "Fe": {"Vzz_1e21_V_per_m2": 11.8, "asymmetry": 0.98}, "Si": {"Vzz_1e21_V_per_m2": -0.28, "asymmetry": 0.81}, "O1": {"Vzz_1e21_V_per_m2": 5.08, "asymmetry": 0.44, "isotope": "17O", "quadrupole_coupling_size_MHz": 3.15, "highest_NQR_line_MHz": 0.912}, "O2": {"Vzz_1e21_V_per_m2": 4.34, "asymmetry": 0.81, "isotope": "17O", "quadrupole_coupling_size_MHz": 2.68, "highest_NQR_line_MHz": 0.732}, "O3": {"Vzz_1e21_V_per_m2": 4.03, "asymmetry": 0.81, "isotope": "17O", "quadrupole_coupling_size_MHz": 2.49, "highest_NQR_line_MHz": 0.681}, "O4": {"Vzz_1e21_V_per_m2": 5.23, "asymmetry": 0.5, "isotope": "17O", "quadrupole_coupling_size_MHz": 3.24, "highest_NQR_line_MHz": 0.931}}}, "structure": {"cell": {"a": 8.213, "b": 5.013, "c": 10.598, "beta": 130.09}, "sites": [["Li", "4e", 0.0016, 0.1921, 0.0863], ["Li", "4e", 0.4949, 0.2083, 0.3286], ["Fe", "4e", 0.2497, 0.2001, 0.4608], ["Si", "4e", 0.2493, 0.6914, 0.2913], ["O", "4e", 0.0333, 0.7016, 0.6132], ["O", "4e", 0.2481, 0.7154, 0.9388], ["O", "4e", 0.252, 0.1346, 0.7857], ["O", "4e", 0.4582, 0.6897, 0.8222]], "relaxed_in": "r²SCAN+U (U = 2.5 eV on Fe)", "starting_structure": "a calculated one from the Materials Project"}, "ground_state": {"method": "r²SCAN+U", "program": "dft", "energy_above_hull_meV_per_atom": 0, "magnetic_order": "antiferromagnetic"}, "notes_on_the_results": {"notes": ["Where the asymmetry is near 1, Vzz's sign and axis say little.", "The remaining notes are on the crystal's structure and ground state.", "The lowest calculated mixture of competing phases rests on the fitted energy of Fe, with which that metal's compounds are usually off by 0.1 eV for each of its atoms, and seldom by over 0.3. Alloys and other metal-rich compounds of Fe are left out in r²SCAN+U, and one of them might lower the mixture.", "The electrons with a U may settle in several states, and this is the lowest that a search found in this cell."]}, "run_times": {"this_property": ["r²SCAN+U single point with electric field gradients (64 atoms, 64 k-points, spin-polarised): 3.5 min on 16 vCPUs (AMD EPYC)."]}}